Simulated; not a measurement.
{"formula": "Co2MoSi", "space_group": "P4/mmm", "property": "band gap", "method": {"name": "HSE06, without phonons or spin–orbit coupling", "program": "dft", "known_error": "In our tests HSE06 closed several narrow gaps, of up to 0.3 eV, and an optical one of 0.75 eV. A zero can also be false where the real crystal has a lower symmetry."}, "notes": ["The remaining notes are on the crystal's structure and ground state.", "r²SCAN puts the magnetic metals Cr, Fe and Co too low in energy beside many of their compounds, so one that has been made can seem unstable, most of all where that element is among its competing phases.", "r²SCAN can give a metal moments that are too large, or that the real one lacks, and can choose the wrong order."], "caution": "The crystal's structure or ground state is in some doubt; see the notes after the results.", "structure": {"cell": {"a": 2.675, "c": 6.435}, "sites": [["Co", "2g", 0, 0, 0.2906], ["Mo", "1c", 0.5, 0.5, 0], ["Si", "1d", 0.5, 0.5, 0.5]], "relaxed_in": "r²SCAN", "starting_structure": "a calculated one from the Alexandria database"}, "values": {"band_gap_eV": 0.0}, "ground_state": {"method": "r²SCAN", "program": "dft", "energy_above_hull_meV_per_atom": 108, "band_gap_eV": 0.0, "magnetic_order": "ferromagnetic", "kind_of_order_is_decided_in_this_method": false}, "notes_on_the_results": {"notes": ["Neither spin has a gap at the Fermi level in HSE06.", "The remaining notes are on the crystal's structure and ground state.", "The magnetic order is undecided, since the lowest states are too close to rank with confidence."]}, "run_times": {"this_property": ["HSE06 single point with band energies (4 atoms, 432 k-points, bands at 6 k-points, spin-polarised): 12 s on 16 vCPUs (AMD EPYC).", "HSE06 single point (4 atoms, 432 k-points, spin-polarised): 10 s on 16 vCPUs (AMD EPYC).", "Together these used 5.9 vCPU-minutes."]}}